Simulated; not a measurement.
{"formula": "Tl2Ra2Ca3Cu4O12", "space_group": "I4/mmm", "property": "orbital make-up of the electronic states", "method": {"name": "r²SCAN+U (U = 3 eV on Cu), with Löwdin's projections of the states", "program": "our DFT code", "known_error": "In our tests on eleven compounds of Cr to Ni, VASP's U, which acts on other orbitals than our DFT code's, gave the d states 1 to 9 points more of the valence edge, in one made the lowest empty state another band's, and moved the d states' centre up by up to 0.4 eV and the anion's p down by up to 0.6 in the five where those were compared, while another choice of orbitals often changes a share by 10 to 60% of itself."}, "notes": ["Our DFT code projects the states on free atoms' orbitals, made orthogonal by Löwdin's method, and our own script averages over energy, so counts and shares are approximate.", "A shell's centre is the mean energy of the middle 80% of its filled states, over all its element's atoms, and its marks are the means around their 10% and 90% points. Its count includes its share of the bonds, so a formally empty shell has one too.", "What a shell has below the lowest energy that is counted, as in the 2s bands of N, O and F, is left out, so its count can be short.", "Energies are from the valence-band top, and states are counted down to −12 eV, or −17 for Tl 6s. A shell may have gaps between its marks, so its centre is a mean and needn't be a level. Weight in a distant band can pull a mark far out, and the centre too.", "The U lowers the filled states of the shell that it acts on and raises the empty ones, so these figures depend on its size.", "The shares of the highest filled and the lowest empty state are means over any states that are degenerate with them. Those within 0.3 eV can differ, since a flatter band nearby can outweigh that state.", "The rest of the states lies in shells that aren't named, such as most elements' outer s, or in no orbital, as between the atoms. Most metals' empty p shells aren't projected on, so their neighbours' counts and shares take in part of that weight.", "The empty d shells of Ra and Ca are projected on for the shares, and not for the counts.", "The d shells of Ra and Ca are wide enough to take in part of the neighbours' states, so their weight in the filled states can be too high.", "These states are calculated without spin–orbit coupling, which would split Tl 6p.", "The remaining notes are on the crystal's structure and ground state.", "Nearly all the compounds of Ra from which the hull is built are copies of like elements' compounds, so a missing competing phase is likelier than usual.", "The ground state's band edges weren't searched for again with spin–orbit coupling, so its gap with that may be too wide. The ground state's two gaps alone don't show whether spin–orbit coupling has inverted the bands.", "In our tests on ten oxides and oxychlorides of divalent Cu, the gap in r²SCAN with a U missed measured ones by 0.4 eV on average, and was from 1.0 too narrow to 0.4 too wide.", "r²SCAN+U can choose the wrong magnetic order, or give one to a crystal that really has none.", "Where Cu is beyond divalent, the gap and the moments can be false: r²SCAN with a U gave both to LaCuO₃, whose films are paramagnetic metals (Wang et al., arXiv:2504.07369, 2025)."], "caution": "The crystal's structure or ground state is in some doubt; see the notes after the results.", "values": {"filled_shells": {"Tl 6s": {"electrons_per_atom": 1.0, "centre_eV": -6.98, "lower_mark_eV": -7.5, "upper_mark_eV": -5.6}, "Tl 6p": {"electrons_per_atom": 0.7, "centre_eV": -4.58, "lower_mark_eV": -6.9, "upper_mark_eV": -3.3}, "Cu 3d": {"electrons_per_atom": 9.2, "centre_eV": -4.14, "lower_mark_eV": -5.7, "upper_mark_eV": -1.8}, "O 2p": {"electrons_per_atom": 5.1, "centre_eV": -2.97, "lower_mark_eV": -5.6, "upper_mark_eV": -1.1}}, "shares_within_0.3_eV_of_the_valence_band_top_percent": {"O 2p": 75, "Cu 3d": 20, "the rest": 4}, "shares_within_0.3_eV_of_the_conduction_band_bottom_percent": {"O 2p": 52, "Tl 6s": 16, "Tl 6p": 7, "Ra 6d": 1, "Cu 3d": 1, "the rest": 23}, "shares_of_the_highest_filled_state_percent": {"O 2p": 77, "Cu 3d": 20, "the rest": 3}, "shares_of_the_lowest_empty_state_percent": {"O 2p": 51, "Tl 6s": 18, "Tl 6p": 1, "Cu 3d": 1, "the rest": 29}}, "structure": {"cell": {"a": 3.869, "c": 43.319}, "sites": [["Tl", "4e", 0, 0, 0.2762], ["Ra", "4e", 0, 0, 0.1551], ["Ca", "2a", 0, 0, 0], ["Ca", "4e", 0, 0, 0.0729], ["Cu", "4e", 0, 0, 0.393], ["Cu", "4e", 0, 0, 0.4636], ["O", "4e", 0, 0, 0.2293], ["O", "4e", 0, 0, 0.322], ["O", "8g", 0, 0.5, 0.0363], ["O", "8g", 0, 0.5, 0.1084]], "relaxed_in": "r²SCAN+U (U = 3 eV on Cu)", "starting_structure": "a guess, made by putting other elements into another crystal's structure, with its cell estimated from like compounds, by learned potentials and a fit to DFT's volumes"}, "ground_state": {"method": "r²SCAN+U", "program": "our DFT code", "energy_above_hull_meV_per_atom": 16, "magnetic_order": "antiferromagnetic"}, "notes_on_the_results": {"notes": ["The remaining notes are on the crystal's structure and ground state.", "One compound that might be among its lowest competing phases, Tl₇Ra₈Ca₈Cu₁₂O₃₉ (structure by analogy, space group I4/mmm, with 74 atoms in its primitive cell), went uncalculated, so the energy above the hull may be too low.", "The electrons with a U may settle in several states, and this is the lowest that a search found in this cell."]}, "run_times": {"this_property": ["Our DFT code, r²SCAN+U single point with density of states, 2 runs (46 atoms, 7×7×7 k-mesh, 10×10×10 k-mesh for the density of states, spin-polarised): 13 to 15 min each on 32 vCPUs (Intel Xeon).", "Of these, the runs added for the analysis of the shells (methods run: r²SCAN+U) used 7.1 vCPU-hours.", "Of these, the runs added for the analysis of the band edges (methods run: r²SCAN+U) used 7.9 vCPU-hours.", "A calculation may also rest on runs that weren't added for it."]}}